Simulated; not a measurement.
{"formula": "La6Ir2O", "space_group": "P2_1/c", "property": "electric field gradients and quadrupole couplings", "method": {"name": "r²SCAN", "program": "our DFT code", "known_error": "In our tests on 74 crystals, 83 quadrupole couplings of various elements lay typically 10% from the measured ones, and within 25% four times in five, though small ones can be far off."}, "notes": ["The gradients are for atoms at rest. Vzz is the tensor's principal value of largest size. A coupling is the size of eQVzz/h, for the isotope's tabulated quadrupole moment Q (Stone, IAEA, INDC(NDS)-0833, 2021). A site's number counts its element's sites in the structure's order. The gradients are calculated with harder PAW data than usual, which can change the gradients at elements other than Ir by about a tenth.", "Spin–orbit coupling is left out, which can move the gradients at and beside Ir. In our tests it moved some heavy elements' by next to nothing, and Bi's in Bi₂Se₃ by over half.", "The gradient at Ir is less sure than the known error says. In our repeats of gradients over 0.3 × 10²¹ V/m² that passed our other checks, our DFT code's and VASP's sizes differed by over a quarter at 17 of 48 sites of Ni and 12 of 44 of Ir, against 4% of all others.", "At La1, La2, La3 and O, a coarser mesh of k-points may change the gradient by up to a quarter, or by 0.04 × 10²¹ V/m² where it is small."], "values": {"sites": {"La1": {"Vzz_1e21_V_per_m2": 11.3, "asymmetry": 0.23, "isotope": "139La", "quadrupole_coupling_size_MHz": 56.2, "highest_NQR_line_MHz": 12.0}, "La2": {"Vzz_1e21_V_per_m2": -11.0, "asymmetry": 0.71, "isotope": "139La", "quadrupole_coupling_size_MHz": 54.9, "highest_NQR_line_MHz": 11.1}, "La3": {"Vzz_1e21_V_per_m2": -12.7, "asymmetry": 0.56, "isotope": "139La", "quadrupole_coupling_size_MHz": 63.4, "highest_NQR_line_MHz": 13.1}, "O": {"Vzz_1e21_V_per_m2": -1.02, "asymmetry": 0.32, "isotope": "17O", "quadrupole_coupling_size_MHz": 0.633, "highest_NQR_line_MHz": 0.186}}}, "structure": {"cell": {"a": 6.713, "b": 7.318, "c": 11.991, "beta": 122.04}, "sites": [["La", "4e", 0.1133, 0.179, 0.438], ["La", "4e", 0.2525, 0.6581, 0.4313], ["La", "4e", 0.3652, 0.0481, 0.2366], ["Ir", "4e", 0.1817, 0.1083, 0.7352], ["O", "2a", 0, 0, 0]], "relaxed_in": "r²SCAN", "starting_structure": "a calculated one from the Alexandria database"}, "ground_state": {"method": "r²SCAN", "program": "our DFT code", "energy_above_hull_meV_per_atom": 30, "magnetic_order": "none"}, "notes_on_the_results": {"notes": ["Among the atoms of Ir, Vzz lies along 2 different directions.", "By Löwdin's projections, Ir's d orbitals hold 8.03 electrons, and dxy + dx²−y² − (dxz + dyz)/2 − dz² is +0.05, with z along the axis of Vzz. These counts move charge from anions to cations, so they compare only between sites with like neighbours, and to about 0.03 electron. A positive imbalance makes Vzz more positive, but uneven p orbitals, which aren't counted, often outweigh it."]}, "run_times": {"this_property": ["Our DFT code, r²SCAN single point with electric field gradients, 2 runs (18 atoms, 800 eV cutoff): 96 s (200 k-points) and 2.6 min (400 k-points) on 16 vCPUs (AMD EPYC).", "Our DFT code, r²SCAN single point (18 atoms, 200 k-points): 27 s on 16 vCPUs (AMD EPYC).", "Together these used 75 vCPU-minutes."]}}